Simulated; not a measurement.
{"formula": "LiLa2Rh4As3", "space_group": "P-4m2", "property": "orbital make-up of the electronic states", "method": {"name": "r²SCAN, with Löwdin's projections of the states", "program": "our DFT code", "known_error": "In our tests on 61 crystals, our DFT code and VASP agreed within 0.05 eV on a centre and 1 point on a share nine times in ten, but another choice of orbitals often changes a share by 10 to 60% of itself, and typically moves a centre by 0.1 eV, or by 0.3 for an early metal's d and 0.7 for a metal's p."}, "notes": ["Our DFT code projects the states on free atoms' orbitals, made orthogonal by Löwdin's method, and our own script averages over energy, so counts and shares are approximate.", "A shell's centre is the mean energy of the middle 80% of its filled states, over all its element's atoms, and its marks are the means around their 10% and 90% points. Its count includes its share of the bonds, so a formally empty shell has one too.", "Energies are from the Fermi level, and states are counted down to −12 eV, or −17 for La 5d, As 4s and As 4p. A shell may have gaps between its marks, so its centre is a mean and needn't be a level. Weight in a distant band can pull a mark far out, and the centre too.", "Densities of states are of both spins, and are converged to about 5%, except beside narrow peaks and in dips. Those at the Fermi level are averaged over about 0.1 eV, so beside a steep edge they take in its tail.", "The rest of the states lies in shells that aren't named, such as most elements' outer s, or in no orbital, as between the atoms. Most metals' empty p shells aren't projected on, so their neighbours' counts and shares take in part of that weight.", "The d shell of La is wide enough to take in part of the neighbours' states, so its weight in the filled states and at the Fermi level can be too high.", "The f shell of La is empty in the free atom, so its count is mixed in from other states, and its weight in the filled states and at the Fermi level depends much on the projection."], "values": {"filled_shells": {"La 5d": {"electrons_per_atom": 2.1, "centre_eV": -2.85, "lower_mark_eV": null, "upper_mark_eV": -0.5}, "La 4f": {"electrons_per_atom": 0.2, "centre_eV": -1.93, "lower_mark_eV": -4.6, "upper_mark_eV": -0.3}, "Rh 4d": {"electrons_per_atom": 8.3, "centre_eV": -2.75, "lower_mark_eV": -4.9, "upper_mark_eV": -1.2}, "As 4s": {"electrons_per_atom": 1.5, "centre_eV": -11.93, "lower_mark_eV": -12.4, "upper_mark_eV": -8.2}, "As 4p": {"electrons_per_atom": 3.5, "centre_eV": -4.25, "lower_mark_eV": -5.8, "upper_mark_eV": -1.0}}, "states_at_the_fermi_level_per_eV_per_atom": 0.35, "mean_states_per_eV_per_atom_in_ranges_from_the_fermi_level": {"−1.5 to 0 eV": 0.52, "−0.3 to 0 eV": 0.32, "0 to 0.3 eV": 0.47, "0 to 1.5 eV": 0.51}, "shares_at_the_fermi_level_percent": {"Rh 4d": 48, "La 5d": 20, "As 4p": 19, "La 4f": 4, "As 4s": 1, "the rest": 7}, "states_at_the_fermi_level_per_eV_per_atom_of_its_element": {"La 5d": 0.35, "La 4f": 0.062, "Rh 4d": 0.42, "As 4s": 0.014, "As 4p": 0.23}}, "structure": {"cell": {"a": 4.162, "c": 10.434}, "sites": [["Li", "1a", 0, 0, 0], ["La", "2g", 0, 0.5, 0.2426], ["Rh", "1c", 0.5, 0.5, 0.5], ["Rh", "1d", 0, 0, 0.5], ["Rh", "2g", 0, 0.5, 0.866], ["As", "1b", 0.5, 0.5, 0], ["As", "2g", 0, 0.5, 0.6342]], "relaxed_in": "r²SCAN", "starting_structure": "a calculated one from the Alexandria database"}, "ground_state": {"method": "r²SCAN", "program": "our DFT code", "energy_above_hull_meV_per_atom": 0, "magnetic_order": "none"}, "notes_on_the_results": {"notes": ["Part of La 5d lies far down, among the s bands, which pull its lower mark down to −8.0 eV, so that isn't given as a value.", "Within 1.5 eV of the Fermi level the density of states, per eV and atom and averaged over about 0.1 eV, is highest (0.89) at +0.40 eV. It stays above half of that from +0.12 to +0.72 eV. Within 1.5 eV of the Fermi level it is lowest (0.30) at −0.10 eV."]}, "run_times": {"this_property": ["Our DFT code, r²SCAN single point with density of states (10 atoms, 324 k-points, 1,792-point k-mesh for the density of states): 48 s on 16 vCPUs (Intel Xeon)."]}}